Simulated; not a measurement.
{"formula": "BaPt4Ga6", "space_group": "P-6m2", "property": "relaxed structure and formation energy", "method": {"name": "r²SCAN", "program": "our DFT code", "known_error": "On alloys and other crystals with few anions or none in our tests, it missed measured formation enthalpies by 0.05 eV per atom and volumes by 1.5% on average. Its competing phases and elements may have used any of our builds. Put on one zero, their energies agreed within 0.13 meV per atom in nine of ten, but about one magnetic run in fifty ended in another state."}, "notes": ["A learned potential took the relaxation's first steps, and DFT finished it. No distortion of lower symmetry was looked for, except any that an order of spins or orbitals brings, so the crystal may be unstable against one.", "The values with spin–orbit coupling rest on a further run, with no atom moved. All the others leave it out. In our tests on six compounds, our DFT code and VASP differed by 0.01 eV per atom on average in the coupling's effect on the formation energy.", "The hull is built from a list of measured and predicted phases of these elements, in the same method. Most of those were relaxed by a learned potential and then loosely by DFT, which in a few left the potential's cell as it was.", "In our tests the cohesive energies of 22 transition metals missed by 0.4 eV per atom on average, and a compound carries its elements' errors in proportion.", "The states at the Fermi level are averaged over about 0.1 eV.", "A label such as Pt1 counts that element's sites, in the structure's order.", "The formation energy is relative to bcc Ba, fcc Pt and α-Ga.", "Our list of phases has no other structure of this formula, so none was compared."], "structure": {"cell": {"a": 7.41, "c": 4.119}, "sites": [["Ba", "1a", 0, 0, 0], ["Pt", "1c", "1/3", "2/3", 0], ["Pt", "3k", 0.7933, 0.2067, 0.5], ["Ga", "3j", 0.5335, 0.4665, 0], ["Ga", "3k", 0.2004, 0.7996, 0.5]], "relaxed_in": "r²SCAN", "before_relaxation": {"source": "a calculated one from the Alexandria database", "space_group": "P-6m2", "cell": {"a": 7.449, "c": 4.203}, "sites": [["Ba", "1a", 0, 0, 0], ["Pt", "1c", "1/3", "2/3", 0], ["Pt", "3k", 0.794, 0.206, 0.5], ["Ga", "3j", 0.5348, 0.4652, 0], ["Ga", "3k", 0.2002, 0.7998, 0.5]]}}, "values": {"formation_energy_eV_per_atom": -0.738, "energy_above_hull_meV_per_atom": 24, "cohesive_energy_eV_per_atom": 4.54, "band_gap_eV": 0.0, "states_at_fermi_level_per_eV_per_atom": 0.37, "unenhanced_sommerfeld_coefficient_mJ_per_K2_per_mol_of_atoms": 0.87, "density_g_per_cm3": 11.33, "volume_Å3_per_atom": 17.81, "magnetic_order": "none", "formation_energy_with_spin_orbit_eV_per_atom": -0.721, "band_gap_with_spin_orbit_eV": 0.0, "states_at_fermi_level_with_spin_orbit_per_eV_per_atom": 0.36, "dimensions_of_bonding": 3, "is_polar": false, "nearest_neighbours_Å": {"Pt–Ga": 2.57, "Ba–Ga": 3.3}, "neighbours": {"Ba": "12 Ga (6 at 3.30 and 6 at 3.73 Å) and 6 Pt at 3.36 Å", "Pt1": "9 Ga (3 at 2.57 and 6 at 2.67 Å) [tricapped trigonal prism]", "Pt2": "6 Ga (2 at 2.61 and 4 at 2.65 Å), 2 Pt at 2.82 Å and 2 Ba at 3.36 Å", "Ga1": "5 Pt (1 at 2.57 and 4 at 2.65 Å), 6 Ga (2 at 2.96 and 4 at 3.06 Å) and 2 Ba at 3.73 Å", "Ga2": "4 Pt (2 at 2.61 and 2 at 2.67 Å), 6 Ga (2 at 2.95 and 4 at 3.06 Å) and 2 Ba at 3.30 Å"}, "lowest_mixture_of_other_formulas": [{"formula": "PtGa2", "space_group": "Fm-3m", "share_of_atoms": 0.545, "formation_energy_eV_per_atom": -0.63, "structure_is_from": "the Materials Project"}, {"formula": "BaPt2Ga2", "space_group": "P2_1/c", "share_of_atoms": 0.455, "formation_energy_eV_per_atom": -0.92, "structure_is_from": "the Materials Project"}], "energy_above_that_mixture_meV_per_atom": 24}, "notes_on_the_results": {"notes": ["The relaxed crystal is itself among the listed phases, one from Alexandria.", "No lower state came from starting with parallel spins."]}, "run_times": {"relaxation_and_ground_state": ["The learned potential PET-MAD, first guess at the structure, which DFT may not use (11 atoms): 13 s on 4 vCPUs (AMD EPYC).", "Our DFT code, r²SCAN single point, 5 runs (11 atoms): from 12 s (225 k-points, light settings) to 29 s (588 k-points) on 4 vCPUs (AMD EPYC), summing to 1.7 min.", "Our DFT code, r²SCAN relaxation (11 atoms, 225 k-points, 5 steps): 29 s on 4 vCPUs (AMD EPYC).", "Our DFT code, r²SCAN relaxation (11 atoms, 588 k-points, 5 steps): 20 s on 16 vCPUs (AMD EPYC).", "Our DFT code, r²SCAN single point with band energies (11 atoms, 270 k-points, bands at 120 k-points): 14 s on 16 vCPUs (AMD EPYC).", "Our DFT code, r²SCAN single point with density of states (11 atoms, 112 k-points, 896-point k-mesh for the density of states): 27 s on 4 vCPUs (AMD EPYC).", "Our DFT code, r²SCAN+SOC single point with density of states (11 atoms, 112 k-points, 896-point k-mesh for the density of states): 31 s on 16 vCPUs (AMD EPYC).", "Together these used 29 vCPU-minutes."]}}